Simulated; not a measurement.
{"step": "CCN* → C2* + N*", "face": "C54-TiSi₂(111)", "about": "Part of a survey of atoms and small clusters of C, B, Si and P, some with N or O, which a precursor or co-reactant might leave in the thermal atomic layer deposition of TiSi2 on itself. The slab was cut from the crystal at rev-vdW-DF2's lattice (a = 4.805, b = 8.267, c = 8.541 Å), and is 6.9 Å thick, with its lowest 42% of atoms held and Si outermost. In rev-vdW-DF2 it had the lowest surface energy of 26 endings of 9 low-index faces that aren't polar, each in its smallest cell, at chemical potentials midway between those of the film's equilibria with its two neighbouring solids. In rev-vdW-DF2's tests of this slab with Cl, CO and an adatom, a finer k-mesh than the energies' moved an energy of adsorption by up to 0.01 eV (1.1%), a wider cell (where the site was the same) by 0.006 eV (0.5%), and more held layers by 0.04 eV (3.5%), where the percentages are of those energies' mean size. The film is taken to be this form of the crystal, though it may grow in another, or be amorphous.", "method": "Plane-wave PAW DFT in our DFT code. rev-vdW-DF2 made the structures and vibrations, from starts that learned potentials proposed, and r²SCAN+rVV10, optB88-vdW and RPBE are single points on those structures. optB88-vdW is close kin to rev-vdW-DF2, so their agreement shows little, and RPBE has no dispersion, so it binds large fragments too weakly. A star marks what is adsorbed. Each fragment is alone in its cell on a clean face, where a film that grows is crowded and rough. Energies are electronic, with no zero-point energy unless they say so. The slab is Ti24Si48, with its lowest 30 atoms held, in a cell of 1.36 nm² by 20 Å, with a dipole correction. Its k-mesh is 2×2 shifted for structures and 3×3 for energies, which are extrapolated from a Gaussian smearing of 0.2 eV. Each energy had a search for lower electronic states. rev-vdW-DF2's also tested for a magnet, and the other methods have spin only where it found one. Wavenumbers are with the slab held still, so by the reduced mass the stretch of a bond to one of its atoms is too low, by up to about half where that atom is much the lighter. Reactants and products are each at their lowest found, and apart, from runs that aren't among those timed here. Atoms count as bonded within 1.22 times the sum of their covalent radii plus 0.1 Å, and hollows of different stacking aren't told apart.", "search": "The learned potential PET-MAD began 18 scans and 40 guesses with the bonds half made, and refined the lowest, which it also tried at 24 other places. Another learned potential climbed from 32 copies of the lowest tops. DFT tried 3 of the lowest paths, and a lower one may exist. Moves between sites and conformers are taken to be faster than the step. One calculator jumped between all these structures, which is the likely cause of any warning on its trajectory's energy.", "known_errors": ["Against 15 barriers of small molecules on Ru, Rh, Ir and NiAl, derived from measurements (three are those of functionals that match molecular beams, one of them RPBE), the mean absolute error was 0.41 eV (46% of the mean size) in rev-vdW-DF2, 0.50 (55%) in r²SCAN+rVV10, 0.35 (39%) in optB88-vdW and 0.16 (18%) in RPBE. On average rev-vdW-DF2 put the 7 from the gas 0.56 eV (77%) too low, the 5 splittings on the surface 0.29 eV (31%) too low and the 3 recombinations 0.28 eV (22%) too high. In rev-vdW-DF2, 29 differences between them of over 0.2 eV (0.87 on average) were 58% off, and 86% had the right sign. So rev-vdW-DF2 missed our pass mark (0.2 eV and 25%, with differences under 50% off and 85% right in sign). RPBE met it. Trends between faces are barely tested. No measured case had a halogen, a precursor or a large ligand, or was on Mo or a silicide.", "No measured case had B, Si, P, a bare cluster or a C–C scission, and the error in an energy of formation grows with each atom.", "A random 162 steps were searched again on PET-MAD alone, about three times as hard and from another seed. In rev-vdW-DF2 its top was over 0.1 eV lower (about 14% of a typical barrier) in 24, and that much higher in 11. Only 10 of the lower ones were converged saddles that lead to the products, and those were at most 0.5 eV lower.", "As a test of the program alone, VASP made r²SCAN+rVV10 single points on the same structures for 1099 steps of smaller fragments without spin. Its barriers differed from our DFT code's by a mean 0.004 eV (0.6% of their mean size), and by at most 0.03."], "outcome": "The top is a saddle that was converged on DFT's forces, with a negative curvature along its mode. DFT relaxations from its two sides gave the structures before and after it. Those could stop at 0.05 eV/Å, so either may be a shelf and no true minimum.", "top_above_the_reactants_eV": {"rev-vdW-DF2": 1.3, "r²SCAN+rVV10": 1.38, "optB88-vdW": 1.23, "RPBE": 1.33, "range": "0.15 eV, 11% of their mean size (0.15 eV without RPBE)"}, "reaction_energy_eV": {"rev-vdW-DF2": -0.25, "r²SCAN+rVV10": -0.17, "optB88-vdW": -0.22, "RPBE": -0.14, "range": "0.11 eV, 56% of their mean size (0.08 eV without RPBE)", "signs": "agree"}, "rates": {"about": "By transition-state theory, at kT/h over the highest in free energy of the top and the two sides, with no tunnelling, diffusion or count of equivalent paths. Where two fragments meet, a constant is per site, and is to be multiplied by both coverages. The adsorbate's atoms vibrate harmonically on a rigid slab, with imaginary modes and those under 50 cm⁻¹ raised to that, which understates the entropy of what is loosely bound.", "°C": [200, 300, 400], "forward": {"rev-vdW-DF2_zero_point_change_to_the_top_eV": -0.05, "rev-vdW-DF2_prefactor_over_the_top_at_300_°C_per_s": "1.2e+13", "log10_rate_constant_per_s": {"rev-vdW-DF2": [-0.3, 2.1, 3.8], "r²SCAN+rVV10": [-1.1, 1.4, 3.2], "optB88-vdW": [0.4, 2.7, 4.3], "RPBE": [-0.7, 1.8, 3.5], "range": [1.5, 1.3, 1.1], "range_without_RPBE": [1.5, 1.3, 1.1]}}, "backward": {"rev-vdW-DF2_zero_point_change_to_the_top_eV": 0.0, "rev-vdW-DF2_prefactor_over_the_top_at_300_°C_per_s": "5.8e+12", "log10_rate_constant_per_s": {"rev-vdW-DF2": [-3.8, -0.9, 1.1], "r²SCAN+rVV10": [-3.8, -0.9, 1.2], "optB88-vdW": [-2.7, 0.0, 1.9], "RPBE": [-2.9, -0.2, 1.8], "range": [1.1, 0.9, 0.8], "range_without_RPBE": [1.1, 0.9, 0.8]}}}, "in_rev-vdW-DF2": {"apart": {"CCN*": "C to 2 Si and 2 Ti; C to 1 Si and 2 Ti; N to 1 Si and 1 Ti", "C2*": "C to 2 Si and 2 Ti (×2)", "N*": "N to 2 Si and 2 Ti"}, "along_the_path": {"before": {"eV_against_the_top_on_the_structures_mesh": -0.27, "parting_C2–N3_Å": 1.44, "bonded": "C to 1 Si and 1 Ti; C to 1 Si and 2 Ti; N to 2 Si and 1 Ti"}, "top": {"eV_against_the_top_on_the_structures_mesh": 0.0, "parting_C2–N3_Å": 1.82, "bonded": "C to 1 Si and 1 Ti (×2); N to 2 Si and 1 Ti"}, "after": {"eV_against_the_top_on_the_structures_mesh": -1.03, "parting_C2–N3_Å": 3.01, "bonded": "C to 1 Si and 1 Ti (×2); N to 2 Si and 2 Ti"}}, "at_the_top": {"bonds_to_the_slab_Å": {"C1–Si(s)": [1.78], "C1–Ti(s)": [2.08], "C2–Si(s)": [1.87], "C2–Ti(s)": [2.35], "N3–Si(s)": [1.81, 1.83], "N3–Ti(s)": [2.18]}, "own_bonds_Å": {"C1–C2": 1.34, "C2–N3": 1.82}, "bader_charge_e": -3.69, "bader_charges_e": {"C1": -1.13, "C2": -0.79, "N3": -1.78}, "work_function_eV": {"clean": 4.68, "with_it": 4.78}, "d_band_centre_of_the_bonded_atoms_when_clean_eV": 1.08, "largest_move_of_a_slab_atom_Å": 0.77, "wavenumbers_cm-1": "476i 266 361 405 481 542 637 684 1401", "structure_Å": "C1 0.00 0.00 0.81; C2 -0.74 1.09 0.54; N3 -2.48 0.79 0.09; Ti(s) 1.01 0.53 -0.92; Si(s) -0.18 -1.68 0.23; Si(s) -0.31 2.81 -0.05; Ti(s) -1.83 1.35 -1.91; Si(s) -2.71 -0.88 -0.60; Si(s) -3.27 2.43 0.14"}}, "notes_on_the_results": {"doubts": ["CCN* moves an atom of the slab by 0.76 Å, so it doesn't simply lie on the face as that was cut.", "The top moves an atom of the slab by 0.77 Å, so it doesn't simply lie on the face as that was cut."]}, "run_times": ["a search for a fragment's poses with the learned potential PET-MAD (75 atoms): 348 s on 16 vCPUs (AMD EPYC).", "a search for a step's saddles with the learned potential PET-MAD (75 atoms): 337 s on 16 vCPUs (AMD EPYC).", "rev-vdW-DF2 search for a saddle and its ends in our DFT code, with the learned potential PET-MAD choosing the steps, 2 runs (75 atoms): 230 to 354 s each on 16 vCPUs (AMD EPYC, Intel Xeon).", "rev-vdW-DF2 relaxation of a slab in our DFT code (72 atoms): 25 s on 16 vCPUs (AMD EPYC).", "rev-vdW-DF2 single point on a slab in our DFT code, with a search for lower electronic states, 3 runs (72 to 75 atoms): 29 to 277 s each on 16 vCPUs (AMD EPYC, Intel Xeon).", "r²SCAN+rVV10 single point on a slab in our DFT code, with a search for lower electronic states, 2 runs (72 to 75 atoms): 90 to 165 s each on 16 vCPUs (AMD EPYC, Intel Xeon).", "optB88-vdW single point on a slab in our DFT code, with a search for lower electronic states, 2 runs (72 to 75 atoms): 30 to 45 s each on 16 vCPUs (AMD EPYC).", "RPBE single point on a slab in our DFT code, with a search for lower electronic states, 2 runs (72 to 75 atoms): 27 to 35 s each on 16 vCPUs (AMD EPYC, Intel Xeon).", "searches for saddles and their ends with a learned potential, and not DFT (75 atoms): 19 s on one shared H100.", "rev-vdW-DF2 force constants of an adsorbate by finite differences in our DFT code (75 atoms): 192 s on 16 vCPUs (AMD EPYC)."]}